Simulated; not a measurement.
{"property": "hyperfine couplings of a paramagnetic defect, as ESR and ENDOR would see them", "host": "monoclinic HfO₂", "formula": "HfO2", "defect": "C on a site of O next to C on a site of O", "symbol": "C_O–C_O", "charge": -1, "spin_S": "1/2", "lies_on": "site 1 of O's 2 kinds (4 Hf at a mean 2.20 Å in the crystal) and site 2 of O's 2 kinds (3 Hf at a mean 2.08 Å in the crystal)", "method": "Every coupling is calculated by DFT, and not measured, in the plane-wave PAW program VASP 6.6.1 (a patched build), with the tensors as in Szász, Hornos, Marsman and Gali (Phys. Rev. B 88, 075202). Each is under its method's name: the screened hybrid HSE06; DD-PBE0, an unscreened hybrid with a share of 1/ε∞ = 0.22 of exact exchange (with ε∞ from r²SCAN in our DFT code); the meta-GGA r²SCAN; or the GGA PBEsol. With less exact exchange a trapped carrier tends to spread further. The cell has 144 sites, on r²SCAN's lattice from our DFT code, with the Γ point alone, a cutoff of 400 eV and the PAW files C, Hf_sv and O. The starting structure and the spin came from an earlier search over sites, shapes and spins, in r²SCAN and HSE06 in our DFT code. HSE06 relaxed it at that spin, aiming at forces under 0.05 eV/Å. Each method was then made self-consistent at that one structure and spin, from HSE06's orbitals. The contact term includes VASP's perturbative term for the core's polarisation at C and O, which VASP finds with a GGA's potential in every method. It leaves out the frozen core's polarisation at Hf. No quadrupole coupling is given for Hf, as the field gradient there depends too much on the PAW file or on spin–orbit coupling. The calculation is scalar-relativistic, with no spin–orbit coupling, and so has no g shift and no orbital term. It has no vibrations either. Nuclear spins, moments and abundances are from EasySpin's table, after Stone (IAEA INDC(NDS)-0658 and 0650).", "lab_check": "Couplings of a host's own d metal, or of a guest like it, with spin in its d shell are hardly checked, and may be as poor as those of other transition metals. For transition-metal guests' own nuclei, the method missed its check against 28 measured couplings: HSE06's median error in a coupling's size was 39%, with 8 within 30%. DD-PBE0's was 39%, r²SCAN's 51% and PBEsol's 48%. Even the 16 d³ and d⁵ ions of V to Fe, which have little orbital moment, were all too small in size in HSE06, by 30 to 57%. The 5 d⁷ and d⁸ ions of Co, Ni and Cu, whose orbital term is left out, were all too large, by 15 to 216%. For nuclei other than transition-metal guests' own, the method passed its check against 73 measured couplings of 45 centres: HSE06's median error in a coupling's size was 7%, with 65 within 30%. DD-PBE0's was 7%, r²SCAN's 10% and PBEsol's 19%. HSE06's median error in 16 measured quadrupole couplings' sizes was 8%, and 58 of 71 centres had the point group of their source's model. Signs weren't checked, and many of the measured values were read from abstracts or from others' tables. Another 8 measured centres have no finished calculation.", "known_error": "In tests in HSE06 on a few centres, the largest coupling of the atom with the most spin changed by up to 7% in a cell twice as large (5 centres, in SiC, AlN, Si₃N₄ and HfO₂), by up to 3% with a higher cutoff and finer grids (9 centres), and by under 1% when relaxed further (10). In the first two of those tests, weaker couplings changed by up to 11% and 6%. All of those were at the Γ point. For five more centres in smaller cells of InGaZnO₄, In₂O₃ and ZnO, three of them at a mean-value point, the higher cutoff and finer grids changed none by over 4%. In narrower gaps the spin reaches further, and the errors are larger: for Se⁺ in Si, in PBEsol, 512 sites on a mesh changed the nearest Si's coupling by about 20%, and a weaker one by over a factor of two. Each PAW file was tested on a few small radicals or free ions, against all-electron X2C in PySCF in the same functional, with the coupling's operator by our own code. Each isotope below has VASP's error in a for the worst test with s-like spin, and for the worst with pure p or d spin, whose a comes from polarisation alone, where there was such a test. Those errors are percentages of the all-electron HSE06 value, and a positive one lies on the side away from zero. With p or d spin, much of r²SCAN's and PBEsol's difference from HSE06 in a is this error in the core's treatment, so b and the atoms' spins compare the functionals more fairly. The field gradients weren't tested in that way. Quadrupole couplings of B, Zn, Ga, Ge and In may be somewhat off. Searching 61 defects again, with three times the random moves, found a lower state at 7 of their 183 stable charges (4%).", "definitions": "Couplings are for H = S·A·I, with the state's whole spin S, and include the sign of the isotope's magnetic moment. The isotropic part a is the contact term. The axial part b is half of the dipolar principal value of largest size, so an axial tensor has a + 2b along its axis and a − b across it. At g = 2, 28.0 MHz splits a line by 1 mT. Vzz is the electric field gradient's principal value of largest size, and η is |Vxx − Vyy|/|Vzz|. In the methods other than HSE06, b and Vzz are from the principal values whose axes lie nearest to HSE06's. An atom's spin is the net spin, in electrons, of all the space that is nearer to it than to any other atom, so a vacancy's is shared among its neighbours. The parts by angular momentum are those within its PAW sphere, which misses much of a diffuse orbital and can take in some of a neighbour's. Places are in Å from the defect's middle. They and the axes are in the Cartesian frame of the primitive cell below. A small v is a vacancy.", "notes": ["Spin lies in the d shell of Hf. Except in high-spin d⁵ and octahedral d³, the missing orbital term can change its couplings by up to a factor of three, or even their sign."], "structure_in_HSE06": {"in_words": "One C lies 0.58 Å from a 4-fold site of O, with 1 C at 1.47 Å, 4 Hf at 2.12 to 2.35 Å and 1 O at 2.68 Å. One C lies 0.55 Å from a 3-fold site of O, with 1 C at 1.47 Å, 3 Hf at 2.14 to 2.23 Å and 1 O at 2.72 Å. Those two atoms are 1.47 Å apart.", "atoms_as_element_x_y_z_spin": ["C 0.61 0.24 0.33 0.21", "C -0.61 -0.24 -0.33 0.41", "Hf -0.49 -0.91 1.73 0.01", "Hf 0.08 1.52 -1.35 0.01", "Hf -2.61 -1.17 -0.63 0.07", "Hf 1.70 1.70 1.81 0.05", "Hf 2.11 -1.24 -0.71 0.06", "O 0.68 2.92 0.19 0.01", "O 0.69 -2.54 0.32 0.01", "O 1.65 0.24 -2.25 0.00", "O -2.20 -1.90 1.25 0.01", "O 0.72 0.20 3.19 0.01", "O -1.66 0.64 2.30 0.01", "O -1.69 -2.79 -1.41 0.03"]}, "spin_on_all_atoms_by_element": {"HSE06": {"C": 0.61, "Hf": 0.23, "O": 0.16}, "DD-PBE0": {"C": 0.61, "Hf": 0.23, "O": 0.16}, "r²SCAN": {"C": 0.61, "Hf": 0.23, "O": 0.16}, "PBEsol": {"C": 0.56, "Hf": 0.26, "O": 0.18}}, "isotopes": {"¹³C": {"I": "1/2", "γ/2π_MHz/T": 10.708, "natural_abundance_percent": 1.07, "tests_on_radicals": {"with s-like spin": {"all_electron_a_in_HSE06_MHz": 288, "VASP's_error_percent": {"HSE06": 1, "r²SCAN": 9, "PBEsol": 5}}, "with pure p spin": {"all_electron_a_in_HSE06_MHz": 83.2, "VASP's_error_percent": {"HSE06": 5, "r²SCAN": 40, "PBEsol": 19}}, "VASP's_error_in_b_in_HSE06_percent": 3}}, "¹⁷⁷Hf": {"I": "7/2", "γ/2π_MHz/T": 1.728, "Q_barn": 3.37, "natural_abundance_percent": 18.6, "tests_on_radicals": {"with pure d spin": "none", "with s-like spin": {"all_electron_a_in_HSE06_MHz": 511, "VASP's_error_percent": {"HSE06": 10, "r²SCAN": 10, "PBEsol": 12}}, "VASP's_error_in_b_in_HSE06_percent": -7}}, "¹⁷O": {"I": "5/2", "γ/2π_MHz/T": -5.774, "Q_barn": -0.0256, "natural_abundance_percent": 0.038, "tests_on_radicals": {"with s-like spin": {"all_electron_a_in_HSE06_MHz": -275, "VASP's_error_percent": {"HSE06": 3, "r²SCAN": 15, "PBEsol": 6}}, "with pure p spin": {"all_electron_a_in_HSE06_MHz": -58.8, "VASP's_error_percent": {"HSE06": 5, "r²SCAN": 69, "PBEsol": 19}}, "VASP's_error_in_b_in_HSE06_percent": 2}}}, "about_the_shells": "No symmetry was imposed on the runs. The approximate point group has those of the crystal's operations that keep the nearby atoms within 0.07 Å (0.2 Å in a flexible network, if its bonds match), and the main spins and their couplings within 15%, in HSE06 or on a mesh if one was run. Spins and tensors are averaged over it, since the supercell and its k-point often have less symmetry than the defect. Where they split like nuclei by more than that, the group found is too low. A shell is the nuclei of one element that lie about as far from the defect's middle and whose principal values match within about 5% of the largest, by symmetry or by chance. Its values are their mean, and its place, neighbours and axis are those of one of them. Only the defect's own atoms, those with the most spin and the most strongly coupled are given, and none that lies nearly as close to the defect's image in the next cell. The values are for one frozen structure, whose spin can be gathered on fewer atoms than ESR finds. A real centre that hops or tunnels between like distortions shows their average, and one on another of the host's sites may differ.", "approximate_point_group": "C1", "shells": [{"nucleus": "¹³C", "count": 1, "role": "the defect's own and the one with the most spin in HSE06", "place_Å": "-0.61 -0.24 -0.33", "neighbours": "1 C at 1.47 Å and 3 Hf at 2.14 to 2.23 Å", "spin_on_each_atom": {"HSE06": 0.408, "DD-PBE0": 0.404, "r²SCAN": 0.408, "PBEsol": 0.352}, "spin_in_its_sphere_in_HSE06": {"s": 0.01, "p": 0.179}, "isotropic_a_MHz": {"HSE06": 25.1, "DD-PBE0": 23.8, "r²SCAN": 55.4, "PBEsol": 14.5}, "core's_part_of_a_in_HSE06_MHz": -37.9, "axial_b_MHz": {"HSE06": 33.2, "DD-PBE0": 32.9, "r²SCAN": 34.8, "PBEsol": 28.1}, "principal_values_in_HSE06_MHz": [91.5, -8.51, -7.58], "axis_of_b_in_HSE06": "-0.38 0.82 0.42"}, {"nucleus": "¹³C", "count": 1, "role": "the defect's own", "place_Å": "0.61 0.24 0.33", "from_the_nearest_atom_with_the_most_spin_Å": 1.47, "neighbours": "1 C at 1.47 Å and 4 Hf at 2.12 to 2.35 Å", "spin_on_each_atom": {"HSE06": 0.207, "DD-PBE0": 0.207, "r²SCAN": 0.199, "PBEsol": 0.203}, "spin_in_its_sphere_in_HSE06": {"s": 0.003, "p": 0.085}, "isotropic_a_MHz": {"HSE06": -1.9, "DD-PBE0": -2.19, "r²SCAN": 9.76, "PBEsol": -1.34}, "core's_part_of_a_in_HSE06_MHz": -18.6, "axial_b_MHz": {"HSE06": 17.3, "DD-PBE0": 17.3, "r²SCAN": 16.9, "PBEsol": 16.5}, "principal_values_in_HSE06_MHz": [32.8, -19.9, -18.6], "axis_of_b_in_HSE06": "-0.43 0.80 0.43"}, {"nucleus": "¹⁷⁷Hf", "count": 1, "place_Å": "2.11 -1.24 -0.71", "from_the_nearest_atom_with_the_most_spin_Å": 2.93, "neighbours": "6 O at 2.10 to 2.20 Å and 1 C at 2.35 Å", "spin_on_each_atom": {"HSE06": 0.06, "DD-PBE0": 0.06, "r²SCAN": 0.06, "PBEsol": 0.06}, "spin_in_its_sphere_in_HSE06": {"s": 0.002, "p": 0.003, "d": 0.044}, "isotropic_a_MHz": {"HSE06": 76.2, "DD-PBE0": 76.2, "r²SCAN": 73.1, "PBEsol": 72.9}, "axial_b_MHz": {"HSE06": 6.05, "DD-PBE0": 6.09, "r²SCAN": 5.62, "PBEsol": 5.83}, "principal_values_in_HSE06_MHz": [88.3, 71.0, 69.4], "axis_of_b_in_HSE06": "-0.22 0.76 0.61"}, {"nucleus": "¹⁷⁷Hf", "count": 1, "place_Å": "-2.61 -1.17 -0.63", "from_the_nearest_atom_with_the_most_spin_Å": 2.23, "neighbours": "6 O at 2.02 to 2.51 Å and 1 C at 2.23 Å", "spin_on_each_atom": {"HSE06": 0.072, "DD-PBE0": 0.072, "r²SCAN": 0.071, "PBEsol": 0.08}, "spin_in_its_sphere_in_HSE06": {"p": 0.001, "d": 0.059}, "isotropic_a_MHz": {"HSE06": -26.9, "DD-PBE0": -26.1, "r²SCAN": -34.9, "PBEsol": -19.6}, "axial_b_MHz": {"HSE06": 2.77, "DD-PBE0": 2.79, "r²SCAN": 2.5, "PBEsol": 2.86}, "principal_values_in_HSE06_MHz": [-31.6, -27.8, -21.4], "axis_of_b_in_HSE06": "-0.36 0.83 0.44"}, {"nucleus": "¹⁷⁷Hf", "count": 1, "place_Å": "1.70 1.70 1.81", "from_the_nearest_atom_with_the_most_spin_Å": 3.7, "neighbours": "6 O at 2.07 to 2.27 Å and 1 C at 2.35 Å", "spin_on_each_atom": {"HSE06": 0.051, "DD-PBE0": 0.051, "r²SCAN": 0.053, "PBEsol": 0.055}, "spin_in_its_sphere_in_HSE06": {"s": 0.001, "p": 0.002, "d": 0.041}, "isotropic_a_MHz": {"HSE06": 20.9, "DD-PBE0": 21.1, "r²SCAN": 17.6, "PBEsol": 18.9}, "axial_b_MHz": {"HSE06": 4.2, "DD-PBE0": 4.27, "r²SCAN": 4.06, "PBEsol": 4.43}, "principal_values_in_HSE06_MHz": [29.3, 17.4, 16.0], "axis_of_b_in_HSE06": "0.89 0.32 0.33"}, {"nucleus": "¹⁷⁷Hf", "count": 1, "place_Å": "-0.49 -0.91 1.73", "from_the_nearest_atom_with_the_most_spin_Å": 2.17, "neighbours": "5 O at 2.03 to 2.46 Å and 2 C at 2.12 to 2.17 Å", "spin_on_each_atom": {"HSE06": 0.013, "DD-PBE0": 0.014, "r²SCAN": 0.013, "PBEsol": 0.019}, "spin_in_its_sphere_in_HSE06": {"d": 0.009}, "isotropic_a_MHz": {"HSE06": -12.6, "DD-PBE0": -12.5, "r²SCAN": -16.3, "PBEsol": -11.0}, "axial_b_MHz": {"HSE06": -0.46, "DD-PBE0": -0.49, "r²SCAN": -0.46, "PBEsol": -0.59}, "principal_values_in_HSE06_MHz": [-13.6, -12.3, -12.1], "axis_of_b_in_HSE06": "-0.34 -0.07 0.94"}, {"nucleus": "¹⁷O", "count": 1, "place_Å": "-1.69 -2.79 -1.41", "from_the_nearest_atom_with_the_most_spin_Å": 2.97, "neighbours": "3 Hf at 2.02 to 2.14 Å", "spin_on_each_atom": {"HSE06": 0.027, "DD-PBE0": 0.027, "r²SCAN": 0.028, "PBEsol": 0.029}, "spin_in_its_sphere_in_HSE06": {"s": 0.001, "p": 0.014}, "isotropic_a_MHz": {"HSE06": -5.09, "DD-PBE0": -4.95, "r²SCAN": -6.85, "PBEsol": -3.32}, "core's_part_of_a_in_HSE06_MHz": 2.45, "axial_b_MHz": {"HSE06": -3.31, "DD-PBE0": -3.34, "r²SCAN": -3.5, "PBEsol": -3.38}, "principal_values_in_HSE06_MHz": [-11.7, -1.82, -1.73], "axis_of_b_in_HSE06": "0.79 0.61 -0.05", "quadrupole_coupling_eQVzz/h_MHz": {"HSE06": 0.68, "DD-PBE0": 0.63, "r²SCAN": 0.47, "PBEsol": 0.38}, "η_in_HSE06": 0.8}, {"nucleus": "¹⁷⁷Hf", "count": 1, "place_Å": "0.08 1.52 -1.35", "from_the_nearest_atom_with_the_most_spin_Å": 2.14, "neighbours": "5 O at 2.03 to 2.21 Å and 2 C at 2.14 to 2.17 Å", "spin_on_each_atom": {"HSE06": 0.01, "DD-PBE0": 0.01, "r²SCAN": 0.009, "PBEsol": 0.013}, "spin_in_its_sphere_in_HSE06": {"d": 0.007}, "isotropic_a_MHz": {"HSE06": -7.53, "DD-PBE0": -7.22, "r²SCAN": -8.4, "PBEsol": -3.99}, "axial_b_MHz": {"HSE06": 1.26, "DD-PBE0": 1.27, "r²SCAN": 1.19, "PBEsol": 1.22}, "principal_values_in_HSE06_MHz": [-9.46, -8.11, -5.02], "axis_of_b_in_HSE06": "0.92 0.29 -0.26"}], "agreement_between_methods": {"about": "Each is against HSE06. The overlap is 1 − Σ|s − s′|/Σ(|s| + |s′|) over all atoms, and is 1 where their spins are the same. The counts and the mean are over the shells above that have a principal value of 5 MHz or more in HSE06, and the mean is of the changes' sizes, in the principal value whose axis lies nearest to that of HSE06's largest. DD-PBE0 has nearly HSE06's share of exact exchange in this host, so their agreement is little test.", "DD-PBE0": {"overlap_of_the_atoms'_spins": 1.0, "shells_with_the_same_sign_of_a": "8 of 8", "same_strongest_shell": true, "mean_change_in_the_largest_principal_value_percent": 1}, "r²SCAN": {"overlap_of_the_atoms'_spins": 0.99, "shells_with_the_same_sign_of_a": "7 of 8", "same_strongest_shell": true, "mean_change_in_the_largest_principal_value_percent": 20}, "PBEsol": {"overlap_of_the_atoms'_spins": 0.94, "shells_with_the_same_sign_of_a": "8 of 8", "same_strongest_shell": false, "mean_change_in_the_largest_principal_value_percent": 15}}, "host_crystal": {"space_group": "P2_1/c", "primitive_cell_Å": ["5.1136 0.0000 -0.0068", "0.0000 5.1816 0.0000", "-0.8647 0.0000 5.2237"], "supercell_matrix": [[-1, 2, -1], [1, 2, 1], [2, -1, -1]], "nearest_image_Å": 12.4}, "run_times": ["a rough start in PBEsol or PBEsol+U, an HSE06 relaxation, and the couplings in HSE06 and then in the three other methods, in VASP (144 atoms): 6,446 s on 16 vCPUs (AMD EPYC)."]}